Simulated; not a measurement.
{"formula": "NbSeI3", "space_group": "C2/c", "property": "electric field gradients and quadrupole couplings", "method": {"name": "r²SCAN+rVV10", "program": "dft", "known_error": "In our tests on 74 crystals, 83 quadrupole couplings of various elements lay typically 10% from the measured ones, and within 25% four times in five, though small ones can be far off."}, "notes": ["The gradients are for atoms at rest. Vzz is the tensor's principal value of largest size. A coupling is the size of eQVzz/h, for the isotope's tabulated quadrupole moment Q (Stone, IAEA, INDC(NDS)-0833, 2021). A site's number counts its element's sites in the structure's order.", "Spin–orbit coupling is left out, which can move the gradients at and beside I. In our tests it moved some heavy elements' by next to nothing, and Bi's in Bi₂Se₃ by over half."], "caution": "The crystal's structure or ground state is in some doubt; see the notes after the results.", "values": {"sites": {"Nb": {"Vzz_1e21_V_per_m2": -11.8, "asymmetry": 0.11, "isotope": "93Nb", "quadrupole_coupling_size_MHz": 91.1, "highest_NQR_line_MHz": 15.2}, "Se": {"Vzz_1e21_V_per_m2": 39.2, "asymmetry": 0.11}, "I1": {"Vzz_1e21_V_per_m2": -34.3, "asymmetry": 0.8, "Vzz_axis": "at 89° to its shortest bond (to Nb)", "isotope": "127I", "quadrupole_coupling_size_MHz": 571, "highest_NQR_line_MHz": 156}, "I2": {"Vzz_1e21_V_per_m2": -35.8, "asymmetry": 0.67, "Vzz_axis": "at 85° to its shortest bond (to Nb)", "isotope": "127I", "quadrupole_coupling_size_MHz": 596, "highest_NQR_line_MHz": 166}, "I3": {"Vzz_1e21_V_per_m2": -36.5, "asymmetry": 0.66, "Vzz_axis": "at 90° to its shortest bond (to Nb)", "isotope": "127I", "quadrupole_coupling_size_MHz": 607, "highest_NQR_line_MHz": 170}}}, "structure": {"cell": {"a": 7.122, "b": 14.005, "c": 13.749, "beta": 99.65}, "sites": [["Nb", "8f", 0.0678, 0.0611, 0.1568], ["Se", "8f", 0.1541, 0.1919, 0.2952], ["I", "8f", 0.1263, 0.3525, 0.9088], ["I", "8f", 0.1564, 0.1015, 0.5338], ["I", "8f", 0.2551, 0.0555, 0.8085]], "relaxed_in": "r²SCAN+rVV10", "starting_structure": "a calculated one from the Materials Project"}, "ground_state": {"method": "r²SCAN+rVV10", "program": "dft", "energy_above_hull_meV_per_atom": 2, "magnetic_order": "none"}, "notes_on_the_results": {"notes": ["By Löwdin's projections, I1's p orbital along the axis of Vzz holds 1.91 electrons, and the two across it 1.68 each on average; I2's p orbital along the axis of Vzz holds 1.88 electrons, and the two across it 1.65 each on average; I3's p orbital along the axis of Vzz holds 1.86 electrons, and the two across it 1.63 each on average. These counts move charge from anions to cations, so they compare only between sites with like neighbours, and to about 0.03 electron. In our tests such counts followed large changes of a gradient, but not always those of about 10%.", "The remaining notes are on the crystal's structure and ground state.", "At its size, the gap in r²SCAN+rVV10 is typically 20 to 40% too narrow, by our tests, and can be under half the real one."]}, "run_times": {"this_property": ["r²SCAN+rVV10 single point with electric field gradients (20 atoms, 75 k-points): 29 s on 16 vCPUs (AMD EPYC).", "r²SCAN+rVV10 single point (20 atoms, 75 k-points): 37 s on 16 vCPUs (AMD EPYC).", "Together these used 18 vCPU-minutes."]}}